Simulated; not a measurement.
{"formula": "Y3RuPd2", "space_group": "P4/mmm", "property": "surface energy and work function", "of": {"face": "(1 0 0)", "termination": "half a plane of RuPd2, with 3 Y at 1.72 Å beneath it as cut"}, "method": {"name": "r²SCAN on a slab", "program": "dft", "known_error": "In our r²SCAN tests, work functions were 0.2 eV too low on average and up to 0.7 (37 faces of 16 crystals), and five elements' mean surface energies within 21% of measurement; compounds' are untested."}, "notes": ["The surface stress is rough: in our test on one face of a metal, it went from 0.8 to 1.9 N/m with the mesh and the thickness.", "The cut leaves half of one plane on each side, and a face that ends in a whole plane can have very different values.", "The cut breaks 22.1 Y–Pd (3.00 to 3.05 Å), 13.8 Pd–Pd (3.44 to 3.51 Å), 11.1 Y–Ru (2.94 Å), 8.3 Y–Y (3.44 Å), 5.5 Ru–Pd (3.50 Å) and 5.5 Ru–Ru (3.44 Å) bonds per nm², for the two new faces together.", "The slab is bare and stoichiometric. A learned potential (PET-OMat) chose its cut and starting positions, from which r²SCAN relaxed it. A reconstruction may have been missed, and no other thickness was tried."], "values": {"surface_energy_J_per_m2": 1.57, "work_function_eV": 3.92, "tensile_surface_stress_averaged_over_directions_N_per_m": 0.4, "outer_atoms_move_out_from_slab_middle_A": {"Ru": -0.54, "Pd": -0.24}}, "structure": {"cell": {"a": 3.44, "c": 10.516}, "sites": [["Y", "1a", 0, 0, 0], ["Y", "2g", 0, 0, 0.3423], ["Ru", "1d", 0.5, 0.5, 0.5], ["Pd", "2h", 0.5, 0.5, 0.1668]], "relaxed_in": "r²SCAN", "starting_structure": "a calculated one from the Alexandria database", "slab": {"atoms": 60, "thickness_A": 17.2, "surface_cell": {"a": 6.88, "b": 11.06, "gamma": 71.9}}}, "ground_state": {"method": "r²SCAN", "program": "dft", "energy_above_hull_meV_per_atom": 11, "magnetic_order": "none"}, "notes_on_the_results": {"notes": ["Another cut of this face gives 1.78 J/m², as the mean of its two sides.", "Another cut of this face gives 1.74 J/m²."]}, "run_times": {"this_property": ["The learned potential PET-OMat, first guess at the structure, which DFT may not use (6 atoms): 10 s on 4 vCPUs (AMD EPYC).", "The learned potential PET-OMat, screening and relaxations of candidate slabs, 4 runs (at most 112 atoms): from 22 s (1 face) to 2.2 min (14 faces) on 16 vCPUs, summing to 4.2 min.", "r²SCAN relaxation in a fixed cell (6 atoms, 121 k-points, cell with vacuum, 4 steps): 17 s on 4 vCPUs (AMD EPYC).", "r²SCAN relaxation in a fixed cell, 4 runs (cell with vacuum): from 37 s (30 atoms, 44 k-points, 4 steps) to 2.0 min (60 atoms, 22 k-points, 6 steps) on 16 vCPUs, summing to 5.2 min.", "r²SCAN single point, 4 runs (6 atoms): from 30 s (1,792 k-points) to 73 s (1,600 k-points) on 4 vCPUs, summing to 2.8 min.", "r²SCAN single point, 6 runs: from 13 s (12 atoms, 912 k-points) to 88 s (60 atoms, 48 k-points, cell with vacuum) on 16 vCPUs (AMD EPYC), summing to 5.5 min.", "Together these used 4.2 vCPU-hours.", "These runs were for 5 cuts of its faces together."]}}